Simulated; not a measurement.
{"formula": "Ba3Ti4O9", "space_group": "C2", "property": "relaxed structure and formation energy", "method": {"name": "r²SCAN+U (U = 1.4 eV on Ti)", "program": "dft", "known_error": "On oxides and halides with a U in our tests, it missed measured formation enthalpies by 0.03 eV per atom and volumes by 1% on average. Its competing phases and elements may have used any of our builds. Put on one zero, their energies agreed within 0.13 meV per atom in nine of ten, but about one magnetic run in fifty ended in another state."}, "notes": ["A learned potential took the relaxation's first steps, and DFT finished it. No distortion of lower symmetry was looked for, except any that an order of spins or orbitals brings, so the crystal may be unstable against one.", "The hull is built from a list of measured and predicted phases of these elements, in the same method. Most of those were relaxed by a learned potential and then loosely by DFT, which in a few left the potential's cell as it was.", "The energies of the metals with a U, and of O₂, F₂ and Cl₂, each have a shift that is fitted to measured formation enthalpies.", "A label such as Ba1 counts that element's sites, in the structure's order.", "The formation energy is relative to bcc Ba, Ti's fitted energy and O₂'s fitted energy.", "Our list of phases has no other structure of this formula, so none was compared.", "Its gap is called direct or indirect in the zone of the magnetic cell, which is twice as large as the crystal's primitive cell and folds its bands.", "In our tests on six oxides and oxyhalides of Ti or V with one d electron, the gap in r²SCAN with a U was 0.1 to 0.7 eV too narrow in three, but about 0.8 too wide in the three whose measured gaps are only 0.1 to 0.2 eV.", "r²SCAN+U can choose the wrong magnetic order, or give one to a crystal that really has none.", "A U can give moments to a compound with one d electron that really has none, as it does the metal SrVO₃, and VO₂, whose ions really pair.", "With a U, an order of the d orbitals can distort a crystal far more than it really does."], "caution": "Some of these results are doubtful; see the notes after them.", "structure": {"cell": {"a": 9.868, "b": 5.655, "c": 8.401, "beta": 112.56}, "sites": [["Ba", "2a", 0, 0, 0], ["Ba", "4c", 0.0742, 0.5043, 0.731], ["Ti", "4c", 0.1588, 0.0116, 0.4824], ["Ti", "4c", 0.2198, 0.5019, 0.1551], ["O", "2a", 0, 0.5063, 0], ["O", "4c", 0.0576, 0.0009, 0.6664], ["O", "4c", 0.1999, 0.7495, 0.3267], ["O", "4c", 0.2056, 0.2644, 0.3409], ["O", "4c", 0.2495, 0.7617, 0.9952]], "relaxed_in": "r²SCAN+U (U = 1.4 eV on Ti)", "before_relaxation": {"source": "a calculated one from the Open Quantum Materials Database", "space_group": "R-3m", "cell": {"a": 5.651, "c": 22.913}, "sites": [["Ba", "3a", 0, 0, 0], ["Ba", "6c", 0, 0, 0.4248], ["Ti", "6c", 0, 0, 0.1625], ["Ti", "6c", 0, 0, 0.2822], ["O", "9e", 0.5, 0, 0], ["O", "18h", 0.1626, 0.8374, 0.7769]]}}, "values": {"formation_energy_eV_per_atom": -3.141, "energy_above_hull_meV_per_atom": 57, "band_gap_eV": 0.9, "gap_is_direct": true, "least_direct_gap_eV": 0.9, "density_g_per_cm3": 5.73, "volume_Å3_per_atom": 13.53, "magnetic_order": "antiferromagnetic", "kind_of_order_is_decided_in_this_method": true, "net_moment_μB_per_formula_unit": 0.0, "dimensions_of_bonding": 3, "is_polar": true, "nearest_neighbours_Å": {"Ti–O": 1.96, "Ba–O": 2.63}, "neighbours": {"Ba1": "12 O at 2.79 to 3.18 Å [BaO₁₂ cuboctahedron]", "Ba2": "9 O at 2.63 to 2.92 Å", "Ti1 and Ti2": "6 O at 1.96 to 2.15 Å", "O1 and O5": "2 Ti at 1.96 to 2.09 Å (179° apart) and 4 Ba at 2.63 to 2.87 Å", "O2 and O3": "3 Ti at 2.02 to 2.15 Å and 3 Ba at 2.85 to 3.07 Å", "O4": "3 Ti (1 at 2.02 and 2 at 2.10 Å) and 3 Ba (1 at 2.87, 1 at 2.92 and 1 at 3.18 Å)"}, "shortest_distances_of_other_pairs_Å": {"Ti–Ti": 2.81, "Ba–Ti": 3.29, "Ba–Ba": 3.58}, "lowest_mixture_of_other_formulas": [{"formula": "BaTiO3", "space_group": "R3m", "share_of_atoms": 0.938, "formation_energy_eV_per_atom": -3.412, "structure_is_from": "the Materials Project"}, {"formula": "Ti", "share_of_atoms": 0.062}], "energy_above_that_mixture_meV_per_atom": 57}, "notes_on_the_results": {"notes": ["The crystal's relaxation began in space group R-3m with 16 atoms in the primitive cell, and didn't keep that symmetry.", "Through its 12 O, Ba1 shares faces with 6 Ba and 8 Ti, and corners with 6 Ba and 6 Ti. Through its 9 O, Ba2 shares faces with 3 Ba and 4 Ti, edges with 6 Ti, and corners with 9 Ba. Through its 6 O, Ti1 shares faces with 1 Ba and 1 Ti, edges with 6 Ba and 3 Ti, and corners with 3 Ba and 3 Ti (Ti–O–Ti 169 to 174°). Through its 6 O, Ti2 shares faces with 7 Ba and 1 Ti, and corners with 6 Ti (Ti–O–Ti 169 to 179°).", "The lowest calculated mixture of competing phases rests on the fitted energy of Ti, with which that metal's compounds are usually off by 0.1 eV for each of its atoms, and seldom by over 0.3. Alloys and other metal-rich compounds of Ti are left out in r²SCAN+U, and one of them might lower the mixture.", "Occupations of the d shells' natural orbitals, out of 1 for each spin, with U = 1.4 eV on Ti: Ti1, majority 0.90, 0.21, 0.20, 0.18, 0.16 and minority 0.19, 0.18, 0.14 × 2, 0.09; Ti2, majority 0.92, 0.24, 0.20, 0.18, 0.15 and minority 0.22, 0.19, 0.13, 0.11, 0.08.", "The electrons with a U may settle in several states, and this is the lowest that a search found in this cell. The orbitals with a U have less symmetry than the starting structure, and the atoms were free to follow."]}, "run_times": {"relaxation_and_ground_state": ["The learned potential PET-MAD, first guess at the structure, which DFT may not use (16 atoms): 19 s on 4 vCPUs (AMD EPYC).", "r²SCAN+U single point, 10 runs: from 10 s (16 atoms, 49 k-points, spin-polarised) to 83 s (16 atoms, 240 k-points, spin-polarised) on 4 vCPUs, summing to 5.6 min.", "r²SCAN+U single point, 22 runs (spin-polarised, light settings): from 14 s (16 atoms, 100 k-points) to 1.8 min (64 atoms, 32 k-points) on 16 vCPUs, summing to 12 min.", "r²SCAN+U search for the lowest filling of the orbitals, 3 runs (spin-polarised, light settings): from 43 s (32 atoms, 9 k-points) to 7.7 min (16 atoms, 16 k-points) on 4 vCPUs, summing to 9.4 min.", "r²SCAN+U relaxation, 2 runs (16 atoms, spin-polarised): 58 s (192 k-points, 2 steps) and 2.2 min (108 k-points, 9 steps) on 4 vCPUs (AMD EPYC).", "r²SCAN+U relaxation, 2 runs (16 atoms, spin-polarised): 6 s (96 k-points, 10 steps) and 6 s (100 k-points, 5 steps) on one H100 GPU.", "r²SCAN+U relaxation, 5 runs (spin-polarised): from 42 s (16 atoms, 240 k-points, 2 steps) to 83 s (32 atoms, 48 k-points, 11 steps) on 16 vCPUs, summing to 5.3 min.", "r²SCAN+U single point with band energies, 2 runs (32 atoms, 120 k-points, spin-polarised): 93 s (bands at 36 k-points) and 3.0 min (bands at 121 k-points) on 16 vCPUs (AMD EPYC).", "Together these used 7.1 vCPU-hours and 13 s of an H100."]}}